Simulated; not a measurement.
{"formula": "CaMgP", "space_group": "I4/mmm", "property": "optical response and colour of a metal", "method": {"name": "r²SCAN", "program": "dft", "known_error": "In our tests on 21 metals, its reflectance near 633 nm missed the measured one by 4 percentage points in the median, but by 19 to 28 in copper, TiN and AuAl₂, and in an earlier test by 38 in VN."}, "notes": ["The spectrum is that of independent particles, without local fields or spin–orbit coupling. The free electrons' damping isn't calculated, but taken as 0.1 eV. The transitions between bands are smeared by 0.1 eV, and their lifetimes, which would smooth peaks and dips, are left out.", "A reflectance is a flat surface's at normal incidence, and the colour is that of its mirror reflection in daylight. They and ε are means over polarisations. The film is free-standing and has that mean ε, and the sunlight is AM1.5G. The sphere is far smaller than the wavelength, and a value for a range is a mean over photon energy. The dip is the lowest clear local minimum from 390 to 750 nm, and its place is only rough."], "caution": "Some of these results are doubtful; see the notes after them.", "values": {"unscreened_plasma_energy_of_free_electrons_eV": null, "polarisation_of_plasmon_and_onset": "none, as they are those of the mean ε", "lowest_plasmon_eV": null, "interband_onset_eV": 0.33, "reflectance_percent": {"450 nm": 37, "550 nm": 39, "633 nm": 39, "650 nm": 39}, "permittivity_at_633_nm": {"ε1": 14, "ε2": 9.6}, "dip_in_reflectance": {"wavelength_nm": 410, "reflectance_percent": 35}, "interband_ε2": {"0.5 eV": 1.6, "0.75 eV": 1.5, "1 eV": 2.0, "1.25 eV": 4.5, "1.5 eV": 5.7, "2 eV": 9.9, "3 eV": 9.6, "5 eV": 9.5}, "colour_CIELAB": {"L*": 69, "a*": 0, "b*": 3, "C*": 3}, "sunlight_absorbed_by_an_opaque_piece_percent": 64, "daylight_through_a_10_nm_film_percent": 36, "width_of_hyperbolic_range_eV": 0.0, "absorption_of_a_small_sphere_in_water_um2_per_um3": {"400 to 700 nm": 10, "700 to 1350 nm": 1.9}, "mean_interband_ε2_from_800_to_2500_nm": 3.0}, "structure": {"cell": {"a": 4.127, "c": 14.946}, "sites": [["Ca", "4e", 0, 0, 0.1721], ["Mg", "4c", 0, 0.5, 0], ["P", "4e", 0, 0, 0.3714]], "relaxed_in": "r²SCAN", "starting_structure": "a calculated one from the Alexandria database"}, "ground_state": {"method": "r²SCAN", "program": "dft", "energy_above_hull_meV_per_atom": 52, "magnetic_order": "none"}, "notes_on_the_results": {"notes": ["In this method it is a semimetal, whose few free carriers depend on how the Fermi level is smeared. Their plasma energy comes out about 0.8 eV (0.8 across c and 0.9 along c), which is too rough to count as a value, and the plasmon gets none either.", "Up to 8 eV, the mean ε₂ of the transitions between bands has local peaks of 11 at 2.6 eV and 15 at 3.9 eV. It first reaches 1 at 0.33 eV.", "The absorption of a small sphere of it in water has no strong, clear peak between 0.5 and 5 eV, but rises to 49 μm² per μm³ by 5 eV. The sphere's plasmon needs ε₁ near −3.5 and a small ε₂.", "From 4.04 eV to 4.58 eV, ε₁ is negative for one polarisation and positive for another, and that is the widest of several such stretches. But to count as hyperbolic it has to be larger in size than ε₂ in both, and no such range is 0.05 eV wide. Within that stretch it comes nearest at 4.24 eV, where ε is 2.2 + 12i across c and −3.7 + 11i along c.", "The remaining notes are on the crystal's structure and ground state.", "The ground state's bands, in r²SCAN, touch or overlap only slightly, and that functional can close a real gap."]}, "run_times": {"this_property": ["r²SCAN single point with independent-particle optics (6 atoms, 512 k-points, 73 bands, k·p interpolation between the k-points): 33 s on 4 vCPUs (AMD EPYC)."]}}